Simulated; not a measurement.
{"series": "Mo(cyclo[CCHCHCHCH])(Cp)* → Mo(Cp)* + cyclo[CCHCHCHCH]* (Cp is cyclopentadienyl, C5H5), on the clean faces of conductors", "what_changes": "the face", "about": "These values are gathered from the members' own records, and the series may have further members that aren't given here. A pair of members is compared in the methods that have both. The methods disagree on it if two put it in opposite orders, each by more than any stated margin, and it's otherwise too close to tell if one is within that margin. Signs are counted likewise. A percentage is null where the mean size is within the margin. Agreement between methods doesn't show that they're right.", "quantities": [{"quantity": "the reaction's energy, in eV", "methods_and_checks": ["Plane-wave PAW DFT. rev-vdW-DF2 made the structures and vibrations, from starts that learned potentials proposed, and r²SCAN+rVV10, optB88-vdW and RPBE are single points on those structures. optB88-vdW is close kin to rev-vdW-DF2, so their agreement shows little, and RPBE has no dispersion, so it binds large fragments too weakly. A star marks what is adsorbed. Each fragment is alone in its cell on a clean face, where a film that grows is crowded and rough. Energies are electronic, with no zero-point energy unless they say so. Against 9 binding energies of H, O and small molecules on Ru, Rh and Ir, derived from measurements, the mean absolute error was 0.33 eV (29% of the mean size) in rev-vdW-DF2, 0.49 (43%) in r²SCAN+rVV10, 0.33 (29%) in optB88-vdW and 0.29 (25%) in RPBE. In rev-vdW-DF2, all of them were too strong. RPBE's error is mostly that of NH₃ and two alkanes, which it binds too weakly or not at all. In rev-vdW-DF2, 7 differences between them of over 0.2 eV (0.61 on average) were 25% off, and 100% had the right sign. So rev-vdW-DF2 missed our pass mark (0.2 eV and 25%, with differences under 50% off and 85% right in sign). Trends between faces are barely tested. No measured case had a halogen, a precursor or a large ligand, or was on Mo or a compound. In all 26 whole reactions that were checked against tabulated enthalpies (of metal halides, carbonyls and RuO₄), all four methods put the way from the gaseous precursor to the film too far uphill, by a mean 1.6 to 1.9 eV a molecule (47% to 57% of the mean size). Their spread doesn't show this error, and how it's shared among the steps is unknown."], "members": [{"member": "Mo(110)", "note": "Mo(cyclo[CCHCHCHCH])(Cp)* has a ring that lies on the slab, and holds its Mo by only one carbon, so it's well on the way to splitting. Mo(Cp)* has a ring that lies on the slab, and holds its Mo by only one carbon, so it's well on the way to splitting.", "rev-vdW-DF2": 0.2, "r²SCAN+rVV10": 0.16, "optB88-vdW": 0.3, "RPBE": 0.54}, {"member": "Mo(111)", "note": "Mo(cyclo[CCHCHCHCH])(Cp)* has a ring that lies on the slab, and holds its Mo by only one carbon, so it's well on the way to splitting.", "rev-vdW-DF2": -0.33, "r²SCAN+rVV10": -0.34, "optB88-vdW": -0.36, "RPBE": -0.76}, {"member": "Mo(321)", "note": "Mo(cyclo[CCHCHCHCH])(Cp)* has a ring that lies on the slab, and holds its Mo by only one carbon, so it's well on the way to splitting.", "rev-vdW-DF2": -0.18, "r²SCAN+rVV10": -0.24, "optB88-vdW": -0.06, "RPBE": 0.07}, {"member": "Mo₃Si(110)", "rev-vdW-DF2": -0.24, "r²SCAN+rVV10": -0.18, "optB88-vdW": -0.22, "RPBE": -0.36}, {"member": "Mo₅Si₃(110)", "rev-vdW-DF2": -0.04, "r²SCAN+rVV10": -0.15, "optB88-vdW": -0.01, "RPBE": -0.11}, {"member": "hexagonal MoSi₂(10-11)", "rev-vdW-DF2": -0.34, "r²SCAN+rVV10": -0.38, "optB88-vdW": -0.34, "RPBE": -0.3}, {"member": "tetragonal MoSi₂(110)", "note": "Mo(cyclo[CCHCHCHCH])(Cp)* has a ring that lies on the slab, and holds its Mo by only one carbon, so it's well on the way to splitting.", "rev-vdW-DF2": 0.27, "r²SCAN+rVV10": 0.25, "optB88-vdW": 0.21, "RPBE": 0.11}, {"member": "tetragonal MoSi₂(112)", "note": "Mo(cyclo[CCHCHCHCH])(Cp)* has a ring that lies on the slab, and holds its Mo by only one carbon, so it's well on the way to splitting.", "rev-vdW-DF2": -1.0, "r²SCAN+rVV10": -1.1, "optB88-vdW": -0.96, "RPBE": -1.11}, {"member": "β-Mo₂N(001)", "note": "Mo(cyclo[CCHCHCHCH])(Cp)* has a ring that lies on the slab, and holds its Mo by only one carbon, so it's well on the way to splitting.", "rev-vdW-DF2": 0.4, "r²SCAN+rVV10": 0.45, "optB88-vdW": 0.29, "RPBE": -0.18}], "agreement": {"margin": 0.05, "all methods but RPBE": {"on_each_member's_sign": {"agree": 8, "disagree": 0, "too_close_to_tell": 1}, "on_each_pair's_order": {"agree": 30, "disagree": 2, "too_close_to_tell": 4}}, "all methods": {"on_each_member's_sign": {"agree": 6, "disagree": 2, "too_close_to_tell": 1}, "on_each_pair's_order": {"agree": 25, "disagree": 8, "too_close_to_tell": 3}}, "r²SCAN+rVV10 against rev-vdW-DF2": {"on_each_member's_sign": {"agree": 8, "disagree": 0, "too_close_to_tell": 1}, "on_each_pair's_order": {"agree": 33, "disagree": 1, "too_close_to_tell": 2}, "mean_difference": -0.03, "mean_absolute_difference_as_percent_of_the_mean_size": 16.3, "mean_absolute_difference_in_changes_between_members_as_percent_of_their_mean_size": 14.4}, "optB88-vdW against rev-vdW-DF2": {"on_each_member's_sign": {"agree": 8, "disagree": 0, "too_close_to_tell": 1}, "on_each_pair's_order": {"agree": 32, "disagree": 1, "too_close_to_tell": 3}, "mean_difference": 0.0122, "mean_absolute_difference_as_percent_of_the_mean_size": 17.0, "mean_absolute_difference_in_changes_between_members_as_percent_of_their_mean_size": 18.1}, "RPBE against rev-vdW-DF2": {"on_each_member's_sign": {"agree": 6, "disagree": 2, "too_close_to_tell": 1}, "on_each_pair's_order": {"agree": 27, "disagree": 7, "too_close_to_tell": 2}, "mean_difference": -0.0933, "mean_absolute_difference_as_percent_of_the_mean_size": 70.0, "mean_absolute_difference_in_changes_between_members_as_percent_of_their_mean_size": 71.0}}}, {"quantity": "the barrier, as the rise from the reactants to the highest of them, the top and the products, in eV", "methods_and_checks": ["Plane-wave PAW DFT. rev-vdW-DF2 made the structures and vibrations, from starts that learned potentials proposed, and r²SCAN+rVV10, optB88-vdW and RPBE are single points on those structures. optB88-vdW is close kin to rev-vdW-DF2, so their agreement shows little, and RPBE has no dispersion, so it binds large fragments too weakly. A star marks what is adsorbed. Each fragment is alone in its cell on a clean face, where a film that grows is crowded and rough. Energies are electronic, with no zero-point energy unless they say so. Against 15 barriers of small molecules on Ru, Rh, Ir and NiAl, derived from measurements (three are those of functionals that match molecular beams, one of them RPBE), the mean absolute error was 0.41 eV (46% of the mean size) in rev-vdW-DF2, 0.50 (55%) in r²SCAN+rVV10, 0.35 (39%) in optB88-vdW and 0.16 (18%) in RPBE. On average rev-vdW-DF2 put the 7 from the gas 0.56 eV (77%) too low, the 5 splittings on the surface 0.29 eV (31%) too low and the 3 recombinations 0.28 eV (22%) too high. In rev-vdW-DF2, 29 differences between them of over 0.2 eV (0.87 on average) were 58% off, and 86% had the right sign. So rev-vdW-DF2 missed our pass mark (0.2 eV and 25%, with differences under 50% off and 85% right in sign). RPBE met it. Trends between faces are barely tested. No measured case had a halogen, a precursor or a large ligand, or was on Mo or a silicide. In all 26 whole reactions that were checked against tabulated enthalpies (of metal halides, carbonyls and RuO₄), all four methods put the way from the gaseous precursor to the film too far uphill, by a mean 1.6 to 1.9 eV a molecule (47% to 57% of the mean size). Their spread doesn't show this error, and how it's shared among the steps is unknown."], "members": [{"member": "Mo(110)", "note": "Mo(cyclo[CCHCHCHCH])(Cp)* has a ring that lies on the slab, and holds its Mo by only one carbon, so it's well on the way to splitting. Mo(Cp)* has a ring that lies on the slab, and holds its Mo by only one carbon, so it's well on the way to splitting.", "rev-vdW-DF2": 0.95, "r²SCAN+rVV10": 0.94, "optB88-vdW": 0.88, "RPBE": 0.7}, {"member": "Mo(111)", "note": "Mo(cyclo[CCHCHCHCH])(Cp)* has a ring that lies on the slab, and holds its Mo by only one carbon, so it's well on the way to splitting. ", "r²SCAN+rVV10": 0.94, "optB88-vdW": 0.93, "RPBE": 1.05}, {"member": "Mo(321)", "note": "Mo(cyclo[CCHCHCHCH])(Cp)* has a ring that lies on the slab, and holds its Mo by only one carbon, so it's well on the way to splitting.", "rev-vdW-DF2": 0.37, "r²SCAN+rVV10": 0.35, "optB88-vdW": 0.34, "RPBE": 0.26}, {"member": "Mo₃Si(110)", "rev-vdW-DF2": 0.96, "r²SCAN+rVV10": 1.04, "optB88-vdW": 0.92, "RPBE": 0.82}, {"member": "Mo₅Si₃(110)", "rev-vdW-DF2": 0.86, "r²SCAN+rVV10": 0.98, "optB88-vdW": 0.88, "RPBE": 1.11}, {"member": "hexagonal MoSi₂(10-11)", "note": "On a rigid slab the saddle has no imaginary mode, so its lowest one is left out of the rates.", "rev-vdW-DF2": 0.36, "r²SCAN+rVV10": 0.34, "optB88-vdW": 0.33, "RPBE": 0.27}, {"member": "tetragonal MoSi₂(110)", "note": "Mo(cyclo[CCHCHCHCH])(Cp)* has a ring that lies on the slab, and holds its Mo by only one carbon, so it's well on the way to splitting. On a rigid slab the saddle has no imaginary mode, so its lowest one is left out of the rates.", "rev-vdW-DF2": 0.82, "r²SCAN+rVV10": 0.8, "optB88-vdW": 0.81, "RPBE": 0.85}, {"member": "tetragonal MoSi₂(112)", "note": "Mo(cyclo[CCHCHCHCH])(Cp)* has a ring that lies on the slab, and holds its Mo by only one carbon, so it's well on the way to splitting.", "rev-vdW-DF2": 0.54, "r²SCAN+rVV10": 0.55, "optB88-vdW": 0.42, "RPBE": 0.21}, {"member": "β-Mo₂N(001)", "note": "Mo(cyclo[CCHCHCHCH])(Cp)* has a ring that lies on the slab, and holds its Mo by only one carbon, so it's well on the way to splitting. On a rigid slab the saddle has no imaginary mode, so its lowest one is left out of the rates. ", "rev-vdW-DF2": 1.31, "r²SCAN+rVV10": 1.4, "optB88-vdW": 1.24, "RPBE": 1.08}]}]}